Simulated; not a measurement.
{"formula": "SrErInCl6", "space_group": "P-31c", "property": "refractive index and optical absorption", "method": {"name": "r²SCAN+rVV10 by independent particles, moved to HSE06's gap, without excitons, local fields, phonons or spin–orbit coupling", "program": "our DFT code", "known_error": "We have no test with 4f electrons held in the core, and in our tests on 54 other crystals with direct gaps over 1.2 eV, it missed the refractive index measured below the gap by 3% on average."}, "notes": ["The 4f electrons of Er are held in the core, so every transition from or to them is missing, and the real crystal can absorb light below these onsets.", "Spin–orbit coupling, which is left out, may lower the onsets.", "The onsets rest on HSE06's gap, which is too narrow in such halides, and leave out excitons, which lower a real edge and so take back part of that error. In our tests on five, that gap lay from 1.5 eV under the measured edge of absorption to 0.3 above it.", "The remaining notes are on the crystal's structure and ground state.", "Er is calculated as trivalent, with its 4f electrons held in the core, so their moment and levels are left out. Its PAW file is pslibrary's, regenerated with an added f projector that was set by agreement with VASP.", "The gap in r²SCAN+rVV10 is usually too narrow, but the 4f levels that are left out, above all Pr's and Tb's, can really lie inside a wide gap, and make the real one narrower still."], "values": {"refractive_index_at_long_wavelengths": 1.78, "electronic_permittivity": 3.15, "refractive_index_at_589_nm": 1.82, "refractive_index_at_589_nm_by_polarisation": {"across c": 1.83, "along c": 1.81}, "birefringence_at_long_wavelengths": 0.021, "birefringence_at_589_nm": 0.021, "abbe_number": 25, "onset_of_direct_absorption_at_1_per_μm_eV": 4.65, "onset_above_band_gap_eV": 0.11, "onset_of_direct_absorption_at_10_per_μm_eV": 4.89, "direct_absorption_at_589_nm_per_μm": 0, "efficiency_of_an_ideal_solar_cell_0.5_μm_thick_by_direct_absorption_percent": 0.0}, "structure": {"cell": {"a": 7.271, "c": 12.502}, "sites": [["Sr", "2c", "1/3", "2/3", 0.25], ["Er", "2d", "2/3", "1/3", 0.25], ["In", "2b", 0, 0, 0], ["Cl", "12i", 0.0283, 0.3835, 0.6304]], "relaxed_in": "r²SCAN+rVV10", "starting_structure": "a calculated one from the Alexandria database"}, "ground_state": {"method": "r²SCAN+rVV10", "program": "our DFT code", "energy_above_hull_meV_per_atom": 56, "magnetic_order_without_4f_moments": "none"}, "notes_on_the_results": {"notes": ["Every transition is moved up by 0.64 eV, which makes the least direct gap 4.56 eV, as in HSE06. That is also its band gap, to within 0.02 eV.", "The transition across r²SCAN+rVV10's least direct gap, at Γ, is weak: its Kane energy 2|p|²/m is 0.85 eV, as a mean over polarisations (0.00 across c and 2.5 along c). The first transition at that point whose mean Kane energy is 1 eV or more lies 0.26 eV higher.", "Some polarisation reaches 1 per μm at 4.57 eV, and at 4.81 eV all of them do, a spread of 0.24 eV. By axis, it is first reached at 4.81 eV across c and 4.57 eV along c.", "Up to 12 eV, the mean ε₂, smoothed by 0.1 eV, has peaks of 3.8 at 5.2 eV, 4.5 at 7.3 eV, 2.8 at 9.1 eV and 3.6 at 10.2 eV."]}, "run_times": {"this_property": ["Our DFT code, HSE06 single point with band energies (18 atoms, 12 k-points, bands at 3 k-points): 93 s on 16 vCPUs (Intel Xeon).", "Our DFT code, r²SCAN+rVV10 single point with independent-particle optics (18 atoms, 48 k-points, 195 bands, k·p interpolation between the k-points): 3.0 min on 4 vCPUs (Intel Xeon).", "Our DFT code, r²SCAN+rVV10 single point with independent-particle optics (18 atoms, 48 k-points, 1 k-point for the optics, 68 empty bands): 75 s on 4 vCPUs (Intel Xeon).", "Together these used 42 vCPU-minutes."]}}